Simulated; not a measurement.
{"formula": "TiMnIrSi", "space_group": "F-43m", "property": "quasiparticle band gap", "method": {"name": "G₀W₀ from r²SCAN with the DFT code's correction for the incomplete basis, without phonons or spin–orbit coupling, but for the values that name the coupling", "program": "The DFT code, with the basis correction from", "known_error": "In our tests on 9 compounds of Fe, Co or Ni, G₀W₀ from r²SCAN with the basis correction and the self-energy's diagonal alone missed 9 measured band gaps by 0.3 eV on average (by 35% in the median) and by 0.4 at worst, and was too wide in 8 and too narrow in 1. Spin–orbit coupling was included in 7 of those tests. No compound of Mn was in those tests."}, "notes": ["If the gap lies between d levels of Mn, it is among the least sure in GW, and can change by over 0.5 eV with the functional that GW starts from.", "For the gap with spin–orbit coupling, each band edge is moved as the coupling moves it in r²SCAN."], "structure": {"cell": {"a": 5.88}, "sites": [["Ti", "4a", 0, 0, 0], ["Mn", "4c", 0.25, 0.25, 0.25], ["Ir", "4d", 0.75, 0.75, 0.75], ["Si", "4b", 0.5, 0.5, 0.5]], "relaxed_in": "r²SCAN", "starting_structure": "a calculated one from the Open Quantum Materials Database"}, "values": {"band_gap_eV": 0.7, "gap_type": "indirect", "valence_top_at": "Γ", "conduction_bottom_at": "X", "least_direct_gap_eV": 0.95, "least_direct_gap_at": "X", "numerical_error_eV": 0.25, "quasiparticle_weight_at_valence_top": 0.74, "quasiparticle_weight_at_conduction_bottom": 0.74, "gap_between_the_same_states_in_r²SCAN_eV": 0.5, "gap_between_the_same_states_with_bare_exchange_eV": null, "band_gap_with_spin_orbit_eV": 0.7, "least_direct_gap_with_spin_orbit_eV": 0.92}, "ground_state": {"method": "r²SCAN", "program": "dft", "energy_above_hull_meV_per_atom": 80, "band_gap_eV": 0.5, "band_gap_with_spin_orbit_eV": 0.5, "magnetic_order": "none"}, "notes_on_the_results": {"notes": ["On 343 k-points, with the screening and the empty bands cut off at 100 eV, G₀W₀'s gap is an unconverged 0.48 eV between the final edge states. Extrapolating the mesh, from 128 and 343 points, changes that by +0.01 eV. The DFT code's own correction for the incomplete basis, taken from two further runs on that finer mesh, one without it and one with it and with the program's own choice of bands and screening cutoff, changes it by +0.21 eV. An edge lies between the mesh's points, where the correction is interpolated. The numerical error is about ±0.25 eV, mostly from the basis. The basis's share of that error isn't measured for this crystal, but is taken as 40% of the correction, and at least 0.25 eV.", "An edge lies at a k-point that only the coarser mesh has, so the gap with bare exchange isn't given.", "The compact d levels of Ir, Mn and Ti converge very slowly with the basis in GW, so where they form a band edge, the gap rests on the DFT code's correction for that basis, and may be off by a few tenths of an eV. Its accuracy isn't established for Ir, Mn and Ti, where the error may be larger.", "Spin–orbit coupling changes r²SCAN's gap by under 0.02 eV.", "As is usual, this G₀W₀ takes only the self-energy's diagonal, and linearises the quasiparticle equation. The weights Z are from the runs without the basis correction.", "The DFT code gives the quasiparticle levels and their correction for the basis, and our own scripts extrapolate them in k-points and interpolate them onto a denser mesh of k-points."]}, "run_times": {"this_property": ["G₀W₀@r²SCAN quasiparticle energies with their ground state, 2 runs (4 atoms, 139 bands, 100 eV screening cutoff): 13 s (128 k-points) and 28 s (7×7×7 k-mesh) on 4 vCPUs (Intel Xeon).", "r²SCAN single point with band energies, 2 runs (4 atoms, 432 k-points): 4 s (bands at 1 k-point) and 7 s (bands at 26 k-points) on 4 vCPUs (Intel Xeon).", "G₀W₀@r²SCAN quasiparticle energies without the basis correction, with their ground state (4 atoms, 7×7×7 k-mesh, 139 bands, 100 eV screening cutoff): 24 s on 4 vCPUs (Intel Xeon).", "G₀W₀@r²SCAN quasiparticle energies with the basis correction, with their ground state (4 atoms, 7×7×7 k-mesh, 112 bands, 100 eV screening cutoff): 33 s on 4 vCPUs (Intel Xeon).", "r²SCAN+SOC single point with band energies (4 atoms, 7×7×7 k-mesh, with a search for the band edges over many further k-points): 10 s on 4 vCPUs (Intel Xeon).", "Together these used 7.9 vCPU-minutes."]}}